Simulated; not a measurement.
{"material": "amorphous SiO₂/largely crystalline HfO₂ with an oxide layer of 50% Al and 50% Ca, at 3.6×10¹⁴ cations/cm²", "family": "thinner and thicker dipole layers between amorphous silica and largely crystalline hafnia", "design": {"dopant": "Al", "codopant": "Ca", "share": 50, "cations": 4}, "added_cations_1e14_per_cm2": {"Al": 1.81, "Ca": 1.81}, "method": "Learned potentials made this structure. NEP89 quenched the two films, and PET-MAD relaxed them, and then, with every mass set to 25 u, melted the middle of the stack at 5000 K, held it at 3200 K for 4.5 ps, cooled it to 1400 K in 9 ps and then to 100 K, and relaxed it. r²SCAN at 500 eV (PAW, Γ point, dipole correction) then relaxed it for up to 12 steps, towards 0.12 eV/Å. Atoms tagged 0 stayed where the potentials put them, and those tagged 2 moved as one body. The undoped stacks' and crystalline oxides' values were calculated beforehand in the DFT code, with the same PAW files. A threshold shift is the vacuum step of a blank, which is the same stack with a layer of HfO₂, less this stack's. The blank's layer has as many cations as this one. What HSE06 adds to the blank is taken from a blank with eight. No cell was tested for whether bonds still join the silica to the hafnia.", "check_against_measurements": "At this dose the method failed its check. With La, Al and Y, mean shifts from the blank were 0.165 V off, where predicting no shift gives 0.166, though the three came out in the measured order. From the stack with no layer, which wasn't the check's zero, they were 0.05 V off. The measured values were interpolated or scaled from other doses, and the other elements and quantities are unchecked at this one. Measured with Al alone, in other stacks: +40 mV for each 10¹⁴/cm² (Suarez-Segovia et al., IEEE Electron Device Letters), and +0.12 V for 0.56 nm of its oxide (Zheng et al., IEEE Transactions on Electron Devices, 2022). No measured shift was compared for Ca.", "limits": "There is no silicon channel, gate metal or fixed charge, and the layer was put at the interface by hand. The potentials have no explicit long-range electrostatics. PET-MAD's energies favour large dipoles more than r²SCAN's do, so it probably exaggerates differences between layers. The slab's free faces can set its gap. The melt's height is fixed by an assumed volume for each oxide, which the added thickness mostly repeats.", "note": "This is one small glass. Its step scatters from glass to glass by 0.6 to 1.2 V, depending on the layer, so only the mean of many is a prediction. A state's shares are as the DFT code divides it among the atoms, and another division would give other shares.", "zero_of_the_shifts": "The blank only adds HfO₂ to HfO₂, which should shift nothing, yet its vacuum step lies 0.21 ± 0.05 V from that of the stack with no layer, for an unknown cause. So the zero of these shifts is unsure by about that much, and those from the blank were mostly more negative than the measured ones.", "threshold_shift_of_all_cells_V": {"mean": -0.305, "standard_error": 0.076, "cells": 128, "mean_from_the_stack_with_no_layer": -0.091}, "r2SCAN": {"vacuum_step_hafnia_less_silica_eV": -1.129, "slab_gap_eV": 4.181, "highest_filled_state_shares": {"O": 0.94, "Si": 0.04, "Hf": 0.0, "Al": 0.0, "Ca": 0.02}, "lowest_empty_state_shares": {"O": 0.39, "Si": 0.0, "Hf": 0.6, "Al": 0.0, "Ca": 0.0}, "threshold_shift_V": 0.209, "largest_force_left_eV_per_angstrom": 0.26, "dopants": {"Al": {"effective_coordination_number": 3.88, "oxygen_bond_angstrom": 1.787, "share_of_its_oxygens_on_Si": 0.25, "share_of_its_oxygens_on_Hf": 0.75}, "Ca": {"effective_coordination_number": 3.94, "oxygen_bond_angstrom": 2.284, "share_of_its_oxygens_on_Si": 0.75, "share_of_its_oxygens_on_Hf": 0.62}}, "Si_O_Si_bridges": 41, "oxygens_on_one_Si": 14, "O_O_bonds": 0}, "structure_from_the_learned_potentials": {"cell_angstrom": [10.5, 10.5, 27.0], "elements": "O Si O Si O O O O O O Si O Si O O O O Si O Si O O O Si O O Si O O O O Si Si Si O O Si O Si O O O O O O O Si Si Si O Si O Si Si O Si O O O O Si O Si Si O O O O O O Si O O Hf O O Hf Hf Hf Hf O Hf O O Hf O Hf Hf Hf Hf O Hf O O O Hf O O Hf Hf O O O O O O O O O O O Hf Hf O O O O O Hf O Hf Hf O Hf Hf O O O Hf O O O O O O O Hf O O O O O O O O Al Al O O O O Ca Ca", "tags": "011100111010010010100100011001100000111000110001110100000111101111111011211212222112122221111221122112222122121211212221211211122221121111121211111111111", "positions_angstrom": [[3.092, 1.121, 7.367], [10.019, 8.109, 11.63], [5.284, 6.027, 9.577], [7.199, 8.549, 10.924], [2.183, 6.984, 5.575], [3.866, 6.94, 7.616], [1.845, 2.494, 8.999], [10.235, 7.353, 10.226], [3.832, 2.631, 10.728], [9.058, 6.115, 8.285], [1.741, 10.24, 11.175], [5.565, 9.463, 7.208], [1.804, 0.98, 8.332], [0.32, 4.915, 9.593], [3.583, 2.873, 5.553], [0.832, 9.074, 6.214], [9.858, 4.698, 12.148], [8.568, 6.41, 6.774], [1.84, 10.365, 9.517], [7.041, 9.083, 7.77], [3.903, 4.361, 7.85], [0.885, 8.978, 11.735], [1.005, 6.893, 7.887], [4.42, 4.039, 6.335], [9.868, 6.897, 5.885], [7.161, 6.934, 11.034], [8.529, 2.17, 15.196], [9.535, 0.22, 5.206], [8.294, 2.97, 7.835], [7.468, 6.735, 16.52], [5.975, 9.334, 11.647], [8.001, 0.454, 5.739], [0.483, 0.132, 5.941], [3.167, 1.306, 5.761], [6.786, 10.088, 5.001], [8.024, 4.979, 6.152], [5.311, 4.476, 13.449], [9.797, 7.149, 12.927], [0.015, 5.705, 13.251], [7.524, 7.674, 7.016], [7.779, 2.079, 5.56], [0.487, 0.898, 7.387], [7.016, 9.0, 9.36], [1.565, 6.038, 12.963], [7.997, 10.326, 7.268], [5.934, 3.531, 6.542], [3.774, 6.914, 5.972], [7.957, 2.978, 9.469], [2.602, 3.456, 10.107], [0.894, 0.987, 11.786], [7.532, 3.424, 6.484], [5.912, 4.856, 11.996], [3.947, 5.738, 8.723], [5.308, 9.598, 5.611], [4.627, 8.132, 5.26], [0.841, 7.464, 6.363], [4.285, 0.281, 5.194], [6.95, 1.823, 9.836], [8.663, 9.011, 11.487], [9.392, 2.864, 10.303], [10.445, 3.964, 10.834], [4.343, 5.45, 5.508], [10.456, 6.347, 9.012], [6.436, 5.527, 10.628], [7.386, 4.48, 9.866], [3.787, 5.029, 13.48], [1.441, 3.483, 11.323], [2.894, 5.093, 9.829], [9.191, 2.205, 13.727], [1.712, 0.873, 5.129], [2.863, 6.29, 13.895], [6.126, 5.07, 14.691], [3.762, 3.194, 19.993], [4.654, 9.233, 13.219], [0.775, 3.205, 17.078], [8.963, 8.441, 21.947], [1.127, 8.654, 17.022], [10.26, 3.19, 21.575], [2.348, 8.442, 20.474], [5.012, 3.19, 21.577], [6.483, 10.19, 20.185], [5.249, 1.659, 15.379], [4.277, 0.432, 14.136], [9.012, 6.689, 19.99], [8.999, 10.274, 17.824], [8.963, 1.443, 21.947], [10.26, 6.689, 21.575], [10.261, 10.189, 21.576], [7.597, 1.44, 20.472], [1.005, 5.2, 16.424], [4.876, 8.091, 17.585], [3.841, 3.416, 17.807], [5.924, 8.616, 14.568], [9.012, 10.189, 19.99], [3.714, 8.443, 21.951], [6.602, 4.867, 16.597], [1.359, 1.516, 14.398], [3.713, 4.947, 21.951], [2.347, 4.943, 20.476], [6.593, 8.625, 16.388], [5.627, 2.993, 16.99], [0.904, 4.94, 21.997], [3.713, 1.443, 21.95], [8.963, 4.942, 21.948], [1.235, 6.692, 20.186], [0.096, 7.07, 16.374], [9.014, 3.19, 19.989], [6.156, 8.439, 21.995], [0.493, 0.03, 17.438], [6.485, 3.19, 20.186], [9.558, 1.551, 16.309], [5.011, 10.189, 21.576], [1.526, 1.462, 16.382], [7.668, 8.556, 18.4], [6.156, 1.44, 21.998], [8.36, 9.486, 16.154], [1.234, 3.19, 20.188], [1.234, 10.192, 20.187], [7.598, 4.94, 20.472], [8.249, 3.602, 16.03], [2.347, 1.442, 20.476], [9.034, 6.876, 17.86], [10.187, 8.478, 18.373], [7.597, 8.441, 20.472], [3.925, 9.944, 17.84], [2.567, 5.137, 18.158], [5.467, 0.043, 16.804], [3.762, 10.192, 19.992], [5.011, 6.69, 21.575], [6.484, 6.69, 20.185], [3.763, 6.693, 19.991], [10.154, 5.164, 17.95], [3.456, 7.722, 13.49], [0.905, 8.441, 21.999], [10.492, 4.991, 14.701], [2.889, 1.45, 18.282], [9.243, 3.248, 17.844], [7.775, 4.792, 18.337], [2.545, 6.219, 15.509], [0.905, 1.44, 21.999], [3.288, 2.6, 16.035], [6.156, 4.939, 21.997], [4.935, 5.311, 17.656], [2.552, 8.166, 18.321], [8.108, 1.527, 18.405], [0.145, 1.543, 13.204], [3.875, 6.66, 18.146], [5.13, 2.88, 13.685], [2.619, 9.988, 16.342], [3.27, 10.273, 11.716], [7.141, 1.414, 15.048], [5.158, 0.826, 10.256], [3.136, 2.05, 12.859]]}, "structure_after_r2SCAN": {"cell_angstrom": [10.5, 10.5, 27.0], "elements": "O Si O Si O O O O O O Si O Si O O O O Si O Si O O O Si O O Si O O O O Si Si Si O O Si O Si O O O O O O O Si Si Si O Si O Si Si O Si O O O O Si O Si Si O O O O O O Si O O Hf O O Hf Hf Hf Hf O Hf O O Hf O Hf Hf Hf Hf O Hf O O O Hf O O Hf Hf O O O O O O O O O O O Hf Hf O O O O O Hf O Hf Hf O Hf Hf O O O Hf O O O O O O O Hf O O O O O O O O Al Al O O O O Ca Ca", "tags": "011100111010010010100100011001100000111000110001110100000111101111111011211212222112122221111221122112222122121211212221211211122221121111121211111111111", "positions_angstrom": [[3.092, 1.121, 7.367], [10.164, 8.199, 11.586], [5.248, 6.126, 9.581], [7.346, 8.651, 10.88], [2.183, 6.984, 5.575], [3.866, 6.94, 7.616], [1.775, 2.487, 9.023], [10.278, 7.324, 10.235], [3.745, 2.66, 10.732], [9.058, 6.115, 8.285], [1.898, 10.242, 11.101], [5.565, 9.463, 7.208], [1.804, 0.98, 8.332], [0.337, 4.884, 9.526], [3.583, 2.873, 5.553], [0.832, 9.074, 6.214], [9.829, 4.999, 12.029], [8.568, 6.41, 6.774], [2.014, 10.321, 9.435], [7.041, 9.083, 7.77], [3.903, 4.361, 7.85], [1.099, 8.934, 11.619], [1.005, 6.893, 7.887], [4.42, 4.039, 6.335], [9.868, 6.897, 5.885], [7.283, 7.038, 10.903], [8.897, 2.437, 14.849], [9.535, 0.22, 5.206], [8.294, 2.97, 7.835], [7.804, 6.922, 16.26], [6.14, 9.453, 11.595], [8.001, 0.454, 5.739], [0.483, 0.132, 5.941], [3.167, 1.306, 5.761], [6.786, 10.088, 5.001], [8.024, 4.979, 6.152], [5.508, 4.665, 13.339], [9.98, 7.343, 12.958], [0.16, 5.866, 13.14], [7.524, 7.674, 7.016], [7.779, 2.079, 5.56], [0.487, 0.898, 7.387], [7.074, 9.088, 9.34], [1.705, 6.106, 12.715], [7.997, 10.326, 7.268], [5.934, 3.531, 6.542], [3.774, 6.914, 5.972], [7.871, 3.049, 9.434], [2.509, 3.46, 10.122], [0.96, 0.933, 11.571], [7.532, 3.424, 6.484], [6.099, 4.997, 11.894], [3.947, 5.738, 8.723], [5.308, 9.598, 5.611], [4.627, 8.132, 5.26], [0.841, 7.464, 6.363], [4.285, 0.281, 5.194], [6.82, 1.94, 9.797], [8.818, 9.103, 11.4], [9.254, 2.97, 10.347], [10.306, 4.084, 10.806], [4.343, 5.45, 5.508], [10.463, 6.348, 9.001], [6.505, 5.666, 10.51], [7.346, 4.592, 9.674], [3.904, 4.978, 13.25], [1.252, 3.452, 11.388], [2.868, 5.076, 9.829], [9.543, 2.562, 13.39], [1.712, 0.873, 5.129], [3.056, 6.338, 13.587], [6.2, 5.449, 14.538], [4.085, 3.416, 19.707], [4.822, 9.341, 13.095], [1.145, 3.407, 16.889], [9.285, 8.662, 21.661], [1.424, 8.874, 16.72], [10.582, 3.411, 21.289], [2.671, 8.663, 20.188], [5.334, 3.411, 21.291], [6.806, 10.411, 19.899], [5.705, 1.784, 15.206], [4.646, 0.614, 13.967], [9.334, 6.91, 19.703], [9.302, 10.466, 17.539], [9.285, 1.664, 21.661], [10.582, 6.91, 21.289], [10.583, 10.41, 21.29], [7.919, 1.661, 20.186], [1.336, 5.38, 16.217], [5.174, 8.282, 17.338], [4.132, 3.6, 17.514], [6.105, 8.701, 14.404], [9.334, 10.41, 19.704], [4.036, 8.664, 21.664], [6.888, 5.082, 16.354], [1.638, 1.882, 14.074], [4.036, 5.168, 21.665], [2.67, 5.164, 20.19], [6.898, 8.785, 16.159], [5.934, 3.181, 16.755], [1.226, 5.162, 21.711], [4.036, 1.664, 21.664], [9.286, 5.163, 21.662], [1.557, 6.913, 19.9], [0.426, 7.25, 16.125], [9.336, 3.412, 19.703], [6.479, 8.66, 21.709], [0.777, 0.244, 17.102], [6.807, 3.411, 19.9], [9.948, 1.868, 15.966], [5.333, 10.41, 21.29], [1.797, 1.689, 16.04], [7.989, 8.76, 18.124], [6.478, 1.661, 21.712], [8.641, 9.706, 15.876], [1.557, 3.412, 19.902], [1.557, 10.413, 19.901], [7.92, 5.161, 20.186], [8.497, 3.82, 15.732], [2.669, 1.663, 20.19], [9.367, 7.072, 17.586], [10.501, 8.7, 18.082], [7.919, 8.662, 20.186], [4.201, 10.157, 17.558], [2.884, 5.377, 17.878], [5.818, 0.209, 16.616], [4.085, 10.413, 19.706], [5.333, 6.911, 21.289], [6.806, 6.911, 19.899], [4.085, 6.914, 19.705], [10.468, 5.36, 17.712], [3.743, 7.697, 13.11], [1.228, 8.662, 21.713], [10.737, 5.097, 14.551], [3.216, 1.637, 17.996], [9.545, 3.46, 17.549], [8.091, 5.0, 18.06], [2.821, 6.362, 15.208], [1.228, 1.661, 21.713], [3.601, 2.782, 15.743], [6.478, 5.16, 21.711], [5.255, 5.494, 17.449], [2.846, 8.414, 18.035], [8.443, 1.743, 18.098], [0.541, 2.07, 12.751], [4.194, 6.857, 17.881], [5.562, 3.084, 13.615], [2.92, 10.197, 16.024], [3.422, 10.314, 11.644], [7.568, 1.56, 14.768], [5.071, 0.832, 10.122], [3.545, 2.307, 12.938]]}, "run_times": ["melt and quench of 2 cells with the learned potential PET-MAD, 64 runs (153 atoms): 3,004 to 7,152 s each on 4 vCPUs (AMD EPYC).", "r²SCAN relaxation, 128 runs (153 atoms): 80 to 699 s each on 16 vCPUs (AMD EPYC, Intel Xeon).", "HSE06 single point, 4 runs (153 atoms): 375 to 753 s each on 16 vCPUs (AMD EPYC, Intel Xeon)."]}